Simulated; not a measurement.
{"formula": "CsOsWO6", "space_group": "Imma", "property": "electric field gradients and quadrupole couplings", "method": {"name": "r²SCAN", "program": "dft", "known_error": "These runs use the DFT code's usual PAW data, as the ground state did."}, "notes": ["The gradients are for atoms at rest. Vzz is the tensor's principal value of largest size. A coupling is the size of eQVzz/h, for the isotope's tabulated quadrupole moment Q (Stone, IAEA, INDC(NDS)-0833, 2021). A site's number counts its element's sites in the structure's order.", "Spin–orbit coupling is left out, which can move the gradients at and beside Os and W. In our tests it moved some heavy elements' by next to nothing, and Bi's in Bi₂Se₃ by over half.", "We haven't compared a gradient at Os and W with measurement, so the known error doesn't cover it.", "The gradients are those of the magnetic state, whose order, uneven filling of the orbitals or slight distortion can give a site a gradient or an asymmetry that the structure's symmetry forbids. Where it makes a site's atoms differ, the largest is given. An NQR line leaves out the hyperfine field of that order, which would split it.", "The gradient at Os depends on how its open d shell is filled, which spin–orbit coupling, left out here, can change. In our tests on four salts of Fe with nearly degenerate d orbitals, the splittings were mostly 1.6 to 3 times too large.", "The remaining notes are on the crystal's structure and ground state.", "With spin–orbit coupling a gap in r²SCAN is usually too narrow, so it needn't be nearer the real one than the gap without.", "The magnetic orders were compared without spin–orbit coupling, which is strong on Os, and can change which is lowest.", "r²SCAN can choose the wrong magnetic order, or give one to a crystal that really has none."], "caution": "The crystal's structure or ground state is in some doubt; see the notes after the results.", "values": {"sites": {"Cs": {"Vzz_1e21_V_per_m2": 0.57, "asymmetry": 0.46, "isotope": "133Cs", "quadrupole_coupling_size_MHz": 0.048, "highest_NQR_line_MHz": 0.01}, "Os": {"Vzz_1e21_V_per_m2": -15.4, "asymmetry": 0.14, "Vzz_axis": "towards a neighbouring O", "isotope": "189Os", "quadrupole_coupling_size_MHz": 320, "highest_NQR_line_MHz": 161}, "W": {"Vzz_1e21_V_per_m2": 12.8, "asymmetry": 0.76}, "O1": {"Vzz_1e21_V_per_m2": 6.91, "asymmetry": 0.22, "isotope": "17O", "quadrupole_coupling_size_MHz": 4.28, "highest_NQR_line_MHz": 1.27}, "O2": {"Vzz_1e21_V_per_m2": 3.24, "asymmetry": 0.0, "isotope": "17O", "quadrupole_coupling_size_MHz": 2.01, "highest_NQR_line_MHz": 0.602}, "O3": {"Vzz_1e21_V_per_m2": 6.18, "asymmetry": 0.43, "isotope": "17O", "quadrupole_coupling_size_MHz": 3.83, "highest_NQR_line_MHz": 1.11}}}, "structure": {"cell": {"a": 7.207, "b": 7.292, "c": 10.299}, "sites": [["Cs", "4e", 0, 0.25, 0.6208], ["Os", "4c", 0.25, 0.25, 0.25], ["W", "4a", 0, 0, 0], ["O", "4e", 0, 0.25, 0.3093], ["O", "4e", 0, 0.25, 0.938], ["O", "16j", 0.1875, 0.0639, 0.1211]], "relaxed_in": "r²SCAN", "starting_structure": "a calculated one from the Alexandria database"}, "ground_state": {"method": "r²SCAN", "program": "dft", "energy_above_hull_meV_per_atom": 0, "magnetic_order": "antiferromagnetic"}, "notes_on_the_results": {"notes": ["Among the atoms of Os, Vzz lies along 2 different directions.", "By Löwdin's projections in the DFT code, Os's d orbitals hold 5.68 electrons, and dxy + dx²−y² − (dxz + dyz)/2 − dz² is −0.04, with z along the axis of Vzz. These counts move charge from anions to cations, so they compare only between sites with like neighbours, and to about 0.03 electron. A positive imbalance makes Vzz more positive, but uneven p orbitals, which aren't counted, often outweigh it.", "The remaining notes are on the crystal's structure and ground state.", "Without a U, the gap in r²SCAN of a compound with moments on an open d shell can be several times too narrow."]}, "run_times": {"this_property": ["r²SCAN single point with electric field gradients (18 atoms, 5×5×5 k-mesh, spin-polarised): 70 s on 4 vCPUs (Intel Xeon).", "r²SCAN single point (18 atoms, 5×5×5 k-mesh, spin-polarised): 31 s on 16 vCPUs (Intel Xeon).", "Together these used 13 vCPU-minutes."]}}